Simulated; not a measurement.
{"formula": "LaRh3Ga2", "space_group": "P6/mmm", "property": "surface energy and work function", "of": {"face": "(0 0 0 1)", "termination": "half a plane of LaGa2, with 3 Rh at 1.90 Å beneath it as cut"}, "method": {"name": "r²SCAN on a slab", "program": "dft"}, "notes": ["The cut leaves half of one plane on each side, and a face that ends in a whole plane can have very different values.", "The cut breaks 21.7 La–Rh (3.40 Å), 21.7 Rh–Ga (2.50 Å), 7.2 La–Ga (3.26 Å) and 3.6 La–La (3.79 Å) bonds per nm², for the two new faces together.", "The slab is bare and stoichiometric. A learned potential (PET-OMat) chose its cut and starting positions, from which r²SCAN relaxed it, with its middle held."], "caution": "Some of these results are doubtful; see the notes after them.", "values": {"surface_energy_J_per_m2": null, "work_function_eV": null}, "structure": {"cell": {"a": 5.654, "c": 3.79}, "sites": [["La", "1a", 0, 0, 0], ["Rh", "3g", 0.5, 0, 0.5], ["Ga", "2c", "1/3", "2/3", 0]], "relaxed_in": "r²SCAN", "starting_structure": "a calculated one from the Materials Project", "slab": {"atoms": 48, "thickness_A": 15.2, "surface_cell": {"a": 5.65, "b": 9.79, "gamma": 90.0}}}, "ground_state": {"method": "r²SCAN", "program": "dft", "energy_above_hull_meV_per_atom": 0, "magnetic_order": "none"}, "notes_on_the_results": {"notes": ["More than 3.5 Å below the face, neighbouring atoms move 0.8 Å against each other as the slab relaxes, so it may no longer be a piece of this crystal. So its figures are unreliable, and none is given as a value."], "on_the_method": {"known_error": "None applies, since it gives no value."}}, "run_times": {"this_property": ["The learned potential PET-OMat, first guess at the structure, which DFT may not use (6 atoms): 6 s on 4 vCPUs (AMD EPYC).", "The learned potential PET-OMat, screening and relaxations of candidate slabs, 4 runs (at most 112 atoms): from 46 s (1 face) to 4.4 min (11 faces) on 16 vCPUs (AMD EPYC), summing to 7.5 min.", "r²SCAN relaxation in a fixed cell, 6 runs (cell with vacuum): from 23 s (24 atoms, 49 k-points, 5 steps) to 3.6 min (60 atoms, 18 k-points, 7 steps) on 16 vCPUs (AMD EPYC), summing to 9.5 min.", "r²SCAN single point, 8 runs: from 17 s (24 atoms, 100 k-points, cell with vacuum) to 92 s (60 atoms, 32 k-points, cell with vacuum) on 16 vCPUs (AMD EPYC), summing to 7.7 min.", "r²SCAN single point, 4 runs: from 14 s (6 atoms, 1,800 k-points) to 4.6 min (12 atoms, 928 k-points) on 4 vCPUs, summing to 6.1 min.", "Together these used 7.0 vCPU-hours.", "These runs were for 6 cuts of its faces together."]}}